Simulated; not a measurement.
{"formula": "Pb3FeF9·H2O", "space_group": "P-1", "property": "electric field gradients and quadrupole couplings", "method": {"name": "r²SCAN+U (U = 2.5 eV on Fe)", "program": "dft", "known_error": "In our tests on 74 crystals, none a known magnet or with a U, 83 quadrupole couplings lay typically 10% from the measured ones, but small ones can be far off, and in four salts with nearly degenerate d orbitals Fe's Mössbauer splittings were mostly 1.6 to 3 times too large."}, "notes": ["The gradients are for atoms at rest. Vzz is the tensor's principal value of largest size. A coupling is the size of eQVzz/h, for the isotope's tabulated quadrupole moment Q (Stone, IAEA, INDC(NDS)-0833, 2021). A site's number counts its element's sites in the structure's order.", "Spin–orbit coupling is left out, which can move the gradients at and beside Pb. In our tests it moved some heavy elements' by next to nothing, and Bi's in Bi₂Se₃ by over half.", "We haven't compared a gradient at Pb1, Pb2 and Pb3 with measurement, so the known error doesn't cover it.", "The gradients are those of the magnetic state, whose order, uneven filling of the orbitals or slight distortion can give a site a gradient or an asymmetry that the structure's symmetry forbids. Where it makes a site's atoms differ, the largest is given. An NQR line leaves out the hyperfine field of that order, which would split it.", "Our tests had no ²H. Where water or a CH₃, NH₃ or NH₄ group turns, a measured coupling is an average, and can be far smaller.", "The remaining notes are on the crystal's structure and ground state.", "In our tests on five chlorides and bromides, the gap in r²SCAN with a U was up to 1.5 eV too narrow. We have tested no fluoride, whose gap may be several eV too narrow.", "r²SCAN+U can choose the wrong magnetic order, or give one to a crystal that really has none."], "caution": "Some of these results are doubtful; see the notes after them.", "structure": {"cell": {"a": 5.738, "b": 5.906, "c": 12.831, "alpha": 98.15, "beta": 95.46, "gamma": 90.72}, "sites": [["Pb", "2i", 0.1959, 0.3894, 0.1385], ["Pb", "2i", 0.2103, 0.9913, 0.3865], ["Pb", "2i", 0.2984, 0.5488, 0.6166], ["Fe", "2i", 0.2895, 0.1123, 0.8115], ["O", "2i", 0.164, 0.7267, 0.0136], ["H", "2i", 0.1226, 0.8491, 0.0678], ["H", "2i", 0.3256, 0.7588, 1.0017], ["F", "2i", -0.0126, 0.7415, 0.4928], ["F", "2i", 0.0181, 0.0199, 0.1712], ["F", "2i", 0.1046, 0.3741, 0.7746], ["F", "2i", 0.2694, 0.3616, 0.3287], ["F", "2i", 0.2312, 0.9837, 0.6604], ["F", "2i", 0.353, 0.2338, 0.9567], ["F", "2i", 0.4427, 0.7315, 0.2302], ["F", "2i", 0.4378, 0.8292, 0.828], ["F", "2i", 0.4937, 0.7466, 0.491]], "relaxed_in": "r²SCAN+U (U = 2.5 eV on Fe)", "starting_structure": "a measured one from the Crystallography Open Database"}, "values": {"sites": {"Pb1": {"Vzz_1e21_V_per_m2": -8.56, "asymmetry": 0.7}, "Pb2": {"Vzz_1e21_V_per_m2": -9.94, "asymmetry": 0.92}, "Pb3": {"Vzz_1e21_V_per_m2": 6.86, "asymmetry": 0.8}, "Fe": {"Vzz_1e21_V_per_m2": 1.37, "asymmetry": 0.53}, "O": {"Vzz_1e21_V_per_m2": -12.9, "asymmetry": 0.85, "Vzz_axis": "at 89° to the line to its nearest atom, an H", "isotope": "17O", "quadrupole_coupling_size_MHz": 8.0, "highest_NQR_line_MHz": 2.17}, "H1": {"Vzz_1e21_V_per_m2": 3.52, "asymmetry": 0.12, "isotope": "2H", "quadrupole_coupling_size_MHz": 0.244, "highest_NQR_line_MHz": 0.19}, "H2": {"Vzz_1e21_V_per_m2": 3.75, "asymmetry": 0.12, "isotope": "2H", "quadrupole_coupling_size_MHz": 0.259, "highest_NQR_line_MHz": 0.202}, "F1": {"Vzz_1e21_V_per_m2": 1.41, "asymmetry": 0.53}, "F2": {"Vzz_1e21_V_per_m2": 6.07, "asymmetry": 0.36}, "F3": {"Vzz_1e21_V_per_m2": 6.03, "asymmetry": 0.55}, "F4": {"Vzz_1e21_V_per_m2": -3.05, "asymmetry": 0.25}, "F5": {"Vzz_1e21_V_per_m2": 3.9, "asymmetry": 0.68}, "F6": {"Vzz_1e21_V_per_m2": 7.02, "asymmetry": 0.34}, "F7": {"Vzz_1e21_V_per_m2": 5.86, "asymmetry": 0.36}, "F8": {"Vzz_1e21_V_per_m2": 7.53, "asymmetry": 0.23}, "F9": {"Vzz_1e21_V_per_m2": -1.73, "asymmetry": 0.23}}}, "ground_state": {"method": "r²SCAN+U", "program": "dft", "energy_above_hull_meV_per_atom": 0, "magnetic_order": "antiferromagnetic"}, "notes_on_the_results": {"notes": ["By Löwdin's projections, O's p orbital along the axis of Vzz holds 1.89 electrons, and the two across it 1.57 each on average. These counts move charge from anions to cations, so they compare only between sites with like neighbours, and to about 0.03 electron. In our tests such counts followed large changes of a gradient, but not always those of about 10%.", "Where the asymmetry is near 1, Vzz's sign and axis say little."]}, "run_times": {"this_property": ["r²SCAN+U single point with electric field gradients (64 atoms, 60 k-points, spin-polarised): 2.3 min on 16 vCPUs (AMD EPYC).", "r²SCAN+U single point (64 atoms, 60 k-points, spin-polarised): 4.5 min on 16 vCPUs (AMD EPYC).", "Together these used 1.8 vCPU-hours."]}}